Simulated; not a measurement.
{"material": "ErSb on ZnSe(001)", "family": "semiconductors under one contact", "design": {"semiconductor": "ZnSe", "face": "(001)", "contact": "ErSb"}, "name": "ErSb on ZnSe(001)", "semiconductor": "ZnSe", "semiconductor_face": "(001)", "contact": "ErSb", "contact_structure": "rock salt", "contact_space_group": "Fm-3m", "spin": "none, so any magnetic order is left out", "terminating_element": null, "segregated_element": null, "method": "Periodic cells of alternating semiconductor and contact, each with two interfaces and its own orientation of the contact, which takes the strain. The learned potential PET-MAD chose each cell's endings and arrangement. Our DFT code then relaxed all but the semiconductor's middle in r²SCAN (PAW, 480 eV). A barrier joins r²SCAN's Fermi level to the bulk's HSE06 band edges through the electrostatic potential in that middle, with spin–orbit coupling in the valence edge. It and the interface energy are means of the cell's two interfaces. The interface energy is against the bulk semiconductor and the strained contact, whose strain energy is the learned potential's, at the chemical potentials given, which are in the middle of any range that is left free, and against the pure element for any added atoms. That with no reservoir has each cell at the potentials that favour it least, of those that the two crystals allow. A relaxation has settled once its forces are under 0.12 eV/Å and the next step promises under 0.03 eV, or once they are under 0.35 eV/Å and two steps have gained under 0.03 eV.", "check_against_measurements": {"summary": "The calculated electron barriers were compared with 84 published values, for cleanly laid metals and a few silicides on 16 semiconductors, and their difference between two semiconductors under one contact was 0.42 eV off (root mean square), or 0.38 eV without two partly finished cases. Diamond, SiC, GaN and ZnO were then set aside, as their barriers had been 0.6 to 1.2 eV off in separate checks of changing the contact, and on the other eleven it was 0.30 eV off, against 0.58 eV for predicting none, with barriers that were 0.16 eV too low on average, and nearly 0.4 eV on ZnS, ZnTe and CdTe. The difference between two contacts on one III–V crystal was worse than predicting none, and so was that between two nitrides or other such compounds on Si or Ge. On Ge, counting a later comparison, six of the seven contacts that were calculated under 0.35 eV measure 0.49 to 0.60. The ordered alloys, InAs, GaSb, AlSb, AlP, BP, BAs, BeTe, CdSe, the polar faces of CdS, compound contacts on any of these but Si and Ge, hole barriers, interface energies and the effect of changing the face are unchecked.", "properties": {"electron barrier": {"bar": "missed, with an error in a change of 0.42 eV, against a bar of 0.40 and 1.50 for predicting no change, once two partly finished cases are counted", "least_change_taken_as_resolved": "0.45 eV"}}, "failed": {"a barrier's change between two contacts on one III–V crystal": "an error in a change of 0.22 eV, against a bar of 0.40 and 0.17 for predicting no change", "a barrier's change between two nitrides or other such compounds on Si or Ge": "an error in a change of 0.36 eV, against a bar of 0.40 and 0.26 for predicting no change"}}, "known_limit": "Where our DFT code holds a lanthanide's 4f shell in the core, it uses pslibrary's PAW files with an added f projector. That projector was set by agreement with VASP, so a repeat in VASP isn't wholly independent.", "notes": ["the 4f electrons of Er are held in the core, as for a trivalent atom", "every interface is clean and at 0 K; the search lets the outer 3 to 4 Å of each crystal mix, which for a reactive metal can take up most or all of the contact, as that may be only 11 Å thick", "the search is short and can miss the lowest arrangement, and the barriers have no image lowering or band bending", "the k-mesh is shifted to leave out the zone's centre, so states at a band's very edge aren't sampled; a negative barrier means that the Fermi level lies in the band, and its size is rough", "VASP supplied the band edges' small steps from the k-mesh to the true extrema, and the spin–orbit shift", "the learned potential was given Y in place of Er"], "caution": "Some of these results are doubtful; see the notes after them.", "electron_barrier_eV": 0.98, "hole_barrier_eV": 1.31, "hse06_band_gap_eV": 2.29, "interface_energy_J_per_m2": -0.16, "interface_energy_with_no_reservoir_J_per_m2": 1.12, "values_are": "means over the cells", "cells_without_a_result": 0, "barrier_standard_error_eV": 0.47, "barrier_standard_error_is": "from the difference between a cell's two interfaces", "chemical_potentials_against_the_elements_eV": {"Zn": -0.85, "Se": -0.85, "Er": -1.34, "Sb": -1.34}, "cells": [{"contact_face": "(100)", "contact_strains_percent": [3.3, 3.3], "area_angstrom2": 80.3, "formula": "Er21Sb15Se46Zn39", "electron_barrier_eV": 1.23, "hole_barrier_eV": 1.06, "interface_energy_J_per_m2": -0.23, "rough_electron_barriers_at_the_semiconductors_upper_and_lower_faces_from_the_field_in_its_middle_eV": [0.67, 1.79], "k_mesh": [4, 4, 1], "largest_force_eV_per_angstrom": 0.07, "relaxation_settled": true, "thickest_mixed_layer_angstrom": 2.8, "contact_atoms": 36, "contact_atoms_over_3.6_angstrom_from_the_semiconductors": 21, "structure_from_the_learned_potential": {"lattice_angstrom": [[4.007, 8.015, 0.0], [-8.015, 4.007, 0.0], [1.061, -1.452, 40.018]], "species": ["Se", "Se", "Se", "Er", "Er", "Er", "Er", "Sb", "Se", "Se", "Zn", "Zn", "Zn", "Zn", "Se", "Se", "Se", "Se", "Se", "Zn", "Zn", "Zn", "Zn", "Zn", "Se", "Se", "Se", "Se", "Se", "Zn", "Zn", "Zn", "Zn", "Zn", "Se", "Se", "Se", "Se", "Se", "Zn", "Zn", "Zn", "Zn", "Zn", "Se", "Se", "Se", "Se", "Se", "Zn", "Zn", "Zn", "Zn", "Zn", "Se", "Se", "Se", "Se", "Se", "Zn", "Zn", "Zn", "Zn", "Zn", "Se", "Se", "Se", "Se", "Se", "Zn", "Zn", "Zn", "Zn", "Zn", "Se", "Se", "Se", "Se", "Se", "Zn", "Zn", "Zn", "Zn", "Zn", "Se", "Se", "Se", "Er", "Se", "Er", "Er", "Sb", "Er", "Er", "Sb", "Se", "Se", "Er", "Er", "Er", "Er", "Sb", "Sb", "Sb", "Sb", "Er", "Er", "Er", "Er", "Sb", "Sb", "Sb", "Sb", "Er", "Er", "Er", "Er", "Sb", "Sb", "Sb", "Sb"], "cartesian_positions_angstrom": [[-1.795, 7.278, -13.726], [2.536, 5.151, -13.597], [0.751, 1.045, -13.423], [-4.372, 5.7, -13.444], [-2.655, 10.026, -13.351], [0.949, 7.67, -13.31], [-0.283, 3.731, -13.258], [-3.358, 2.795, -13.196], [0.016, 5.8, -11.264], [-4.044, 6.676, -10.989], [-2.277, 9.927, -10.387], [-2.021, 6.03, -9.694], [1.604, 5.92, -9.434], [-5.604, 5.966, -9.388], [2.019, 8.098, -8.692], [-2.01, 3.89, -8.627], [-6.025, 3.847, -8.526], [-1.929, 8.138, -8.485], [1.957, 3.958, -8.189], [-3.924, 3.966, -7.153], [3.93, 8.002, -7.168], [0.107, 8.061, -7.132], [-3.867, 8.031, -6.996], [-0.235, 4.013, -6.997], [0.013, 10.028, -5.658], [-3.999, 5.972, -5.672], [-4.002, 10.055, -5.65], [-0.019, 1.959, -5.665], [-0.008, 6.058, -5.658], [2.004, 6.011, -4.25], [-2.004, 2.004, -4.25], [-2.004, 6.011, -4.25], [-2.004, 10.018, -4.25], [-6.011, 6.011, -4.25], [2.004, 8.014, -2.834], [-2.004, 4.007, -2.834], [-2.004, 8.014, -2.834], [-6.011, 4.007, -2.834], [-6.011, 8.014, -2.834], [-4.007, 8.014, -1.417], [0.0, 0.0, -1.417], [0.0, 4.007, -1.417], [0.0, 8.014, -1.417], [-4.007, 4.007, -1.417], [-4.007, 10.018, 0.0], [0.0, 2.004, 0.0], [0.0, 6.011, 0.0], [0.0, 10.018, 0.0], [-4.007, 6.011, 0.0], [-2.004, 6.011, 1.417], [-2.004, 10.018, 1.417], [-6.011, 6.011, 1.417], [2.004, 6.011, 1.417], [-2.004, 2.004, 1.417], [-2.004, 8.014, 2.834], [-6.011, 4.007, 2.834], [-6.011, 8.014, 2.834], [2.004, 8.014, 2.834], [-2.004, 4.007, 2.834], [0.0, 4.007, 4.25], [0.0, 8.014, 4.25], [-4.007, 4.007, 4.25], [-4.007, 8.014, 4.25], [0.0, 0.0, 4.25], [0.003, 6.028, 5.69], [-0.011, 10.006, 5.699], [-3.986, 6.01, 5.678], [-4.037, 10.02, 5.676], [0.02, 1.998, 5.661], [-5.988, 5.982, 7.053], [-1.972, 1.937, 7.071], [-1.991, 6.016, 7.092], [1.989, 6.109, 7.108], [-2.047, 10.009, 7.086], [-2.03, 3.971, 8.445], [2.005, 4.027, 8.473], [-6.055, 4.012, 8.509], [-2.077, 8.004, 8.566], [2.014, 8.041, 8.636], [-0.03, 3.593, 9.649], [-4.146, 3.276, 9.842], [-4.076, 8.519, 9.813], [-0.149, 8.835, 9.863], [-3.937, 11.924, 10.064], [0.308, 2.063, 11.468], [-3.987, 10.035, 11.598], [-3.286, 4.653, 11.749], [-2.449, 2.067, 11.844], [0.128, 7.704, 12.183], [2.274, 6.496, 14.026], [-1.696, 8.75, 14.179], [-4.543, 7.636, 14.343], [0.58, 2.596, 14.449], [-3.57, 4.68, 14.44], [-6.538, 3.648, 14.43], [-2.338, 1.874, 14.627], [-0.411, 5.335, 14.598], [-4.454, 7.64, 17.43], [-0.416, 5.58, 17.39], [-6.461, 3.587, 17.47], [-2.434, 1.611, 17.48], [0.564, 2.581, 17.513], [-3.444, 4.619, 17.493], [2.531, 6.64, 17.298], [-1.419, 8.597, 17.304], [-3.46, 4.595, 20.508], [0.569, 2.585, 20.569], [-1.444, 8.611, 20.446], [2.539, 6.597, 20.462], [-6.477, 3.589, 20.564], [-2.442, 1.589, 20.568], [-4.45, 7.62, 20.508], [-0.448, 5.6, 20.482], [-2.41, 1.538, 23.659], [-6.434, 3.59, 23.646], [-0.487, 5.652, 23.51], [-4.434, 7.628, 23.594], [-1.448, 8.658, 23.566], [2.543, 6.573, 23.656], [-3.449, 4.583, 23.557], [0.581, 2.605, 23.722]]}, "structure_relaxed_in_r2scan": {"lattice_angstrom": [[4.007, 8.015, 0.0], [-8.015, 4.007, 0.0], [1.037, -1.48, 39.888]], "species": ["Se", "Se", "Se", "Er", "Er", "Er", "Er", "Sb", "Se", "Se", "Zn", "Zn", "Zn", "Zn", "Se", "Se", "Se", "Se", "Se", "Zn", "Zn", "Zn", "Zn", "Zn", "Se", "Se", "Se", "Se", "Se", "Zn", "Zn", "Zn", "Zn", "Zn", "Se", "Se", "Se", "Se", "Se", "Zn", "Zn", "Zn", "Zn", "Zn", "Se", "Se", "Se", "Se", "Se", "Zn", "Zn", "Zn", "Zn", "Zn", "Se", "Se", "Se", "Se", "Se", "Zn", "Zn", "Zn", "Zn", "Zn", "Se", "Se", "Se", "Se", "Se", "Zn", "Zn", "Zn", "Zn", "Zn", "Se", "Se", "Se", "Se", "Se", "Zn", "Zn", "Zn", "Zn", "Zn", "Se", "Se", "Se", "Er", "Se", "Er", "Er", "Sb", "Er", "Er", "Sb", "Se", "Se", "Er", "Er", "Er", "Er", "Sb", "Sb", "Sb", "Sb", "Er", "Er", "Er", "Er", "Sb", "Sb", "Sb", "Sb", "Er", "Er", "Er", "Er", "Sb", "Sb", "Sb", "Sb"], "cartesian_positions_angstrom": [[-1.83, 7.334, -13.707], [2.58, 5.276, -13.564], [0.844, 1.089, -13.406], [-4.307, 5.626, -13.393], [-2.645, 10.04, -13.315], [0.886, 7.636, -13.285], [-0.292, 3.676, -13.22], [-3.319, 2.77, -13.174], [0.002, 5.753, -11.277], [-4.062, 6.686, -10.996], [-2.251, 9.959, -10.397], [-2.041, 6.027, -9.689], [1.612, 5.92, -9.442], [-5.618, 5.946, -9.4], [2.015, 8.103, -8.694], [-2.023, 3.891, -8.61], [-6.032, 3.833, -8.526], [-1.934, 8.147, -8.501], [1.95, 3.953, -8.195], [-3.94, 3.966, -7.142], [3.924, 7.998, -7.167], [0.102, 8.059, -7.139], [-3.869, 8.036, -7.002], [-0.237, 4.009, -6.995], [0.014, 10.021, -5.653], [-3.999, 5.979, -5.668], [-4.004, 10.053, -5.646], [-0.022, 1.96, -5.659], [-0.007, 6.055, -5.657], [2.004, 6.011, -4.25], [-2.004, 2.004, -4.25], [-2.004, 6.011, -4.25], [-2.004, 10.018, -4.25], [-6.011, 6.011, -4.25], [2.004, 8.014, -2.834], [-2.004, 4.007, -2.834], [-2.004, 8.014, -2.834], [-6.011, 4.007, -2.834], [-6.011, 8.014, -2.834], [-4.007, 8.014, -1.417], [0.0, 0.0, -1.417], [0.0, 4.007, -1.417], [0.0, 8.014, -1.417], [-4.007, 4.007, -1.417], [-4.007, 10.018, 0.0], [0.0, 2.004, 0.0], [0.0, 6.011, 0.0], [0.0, 10.018, 0.0], [-4.007, 6.011, 0.0], [-2.004, 6.011, 1.417], [-2.004, 10.018, 1.417], [-6.011, 6.011, 1.417], [2.004, 6.011, 1.417], [-2.004, 2.004, 1.417], [-2.004, 8.014, 2.834], [-6.011, 4.007, 2.834], [-6.011, 8.014, 2.834], [2.004, 8.014, 2.834], [-2.004, 4.007, 2.834], [0.0, 4.007, 4.25], [0.0, 8.014, 4.25], [-4.007, 4.007, 4.25], [-4.007, 8.014, 4.25], [0.0, 0.0, 4.25], [0.005, 6.03, 5.696], [-0.011, 10.006, 5.702], [-3.987, 6.01, 5.684], [-4.039, 10.023, 5.686], [0.027, 1.996, 5.668], [-5.98, 5.98, 7.073], [-1.969, 1.932, 7.073], [-1.989, 6.02, 7.101], [1.984, 6.11, 7.125], [-2.045, 10.014, 7.098], [-2.035, 3.967, 8.446], [1.993, 4.025, 8.494], [-6.052, 4.012, 8.541], [-2.067, 8.011, 8.587], [2.015, 8.049, 8.659], [-0.047, 3.59, 9.674], [-4.122, 3.276, 9.832], [-4.082, 8.52, 9.826], [-0.144, 8.833, 9.871], [-3.94, 11.937, 10.108], [0.289, 2.076, 11.503], [-3.992, 10.032, 11.628], [-3.276, 4.618, 11.776], [-2.443, 2.063, 11.87], [0.12, 7.74, 12.231], [2.296, 6.467, 14.05], [-1.738, 8.778, 14.17], [-4.53, 7.603, 14.354], [0.592, 2.583, 14.469], [-3.546, 4.671, 14.443], [-6.508, 3.66, 14.431], [-2.279, 1.908, 14.632], [-0.367, 5.296, 14.596], [-4.455, 7.632, 17.418], [-0.415, 5.585, 17.356], [-6.464, 3.602, 17.439], [-2.432, 1.619, 17.444], [0.57, 2.585, 17.506], [-3.436, 4.615, 17.476], [2.535, 6.638, 17.292], [-1.42, 8.603, 17.278], [-3.443, 4.602, 20.476], [0.565, 2.591, 20.534], [-1.441, 8.617, 20.409], [2.554, 6.599, 20.431], [-6.467, 3.6, 20.518], [-2.431, 1.589, 20.508], [-4.44, 7.62, 20.471], [-0.436, 5.607, 20.436], [-2.427, 1.521, 23.578], [-6.414, 3.585, 23.58], [-0.499, 5.647, 23.441], [-4.444, 7.636, 23.551], [-1.445, 8.662, 23.486], [2.538, 6.572, 23.583], [-3.443, 4.58, 23.505], [0.581, 2.602, 23.666]]}}, {"contact_face": "(311)", "contact_strains_percent": [6.7, -3.5], "area_angstrom2": 96.3, "formula": "Er24Sb18Se55Zn48", "electron_barrier_eV": 0.72, "hole_barrier_eV": 1.57, "interface_energy_J_per_m2": -0.09, "rough_electron_barriers_at_the_semiconductors_upper_and_lower_faces_from_the_field_in_its_middle_eV": [1.47, -0.02], "k_mesh": [4, 2, 1], "largest_force_eV_per_angstrom": 0.077, "relaxation_settled": true, "thickest_mixed_layer_angstrom": 1.7, "contact_atoms": 42, "contact_atoms_over_3.6_angstrom_from_the_semiconductors": 23, "structure_from_the_learned_potential": {"lattice_angstrom": [[-8.015, 0.0, 0.0], [-4.007, -12.022, 0.0], [1.459, 5.673, 38.166]], "species": ["Sb", "Sb", "Sb", "Er", "Er", "Er", "Sb", "Sb", "Sb", "Er", "Er", "Er", "Zn", "Se", "Se", "Er", "Se", "Er", "Se", "Zn", "Se", "Se", "Zn", "Zn", "Zn", "Se", "Se", "Se", "Se", "Se", "Se", "Zn", "Zn", "Zn", "Zn", "Zn", "Zn", "Zn", "Se", "Se", "Se", "Se", "Se", "Se", "Zn", "Zn", "Zn", "Zn", "Zn", "Zn", "Se", "Se", "Se", "Se", "Se", "Se", "Zn", "Zn", "Zn", "Zn", "Zn", "Zn", "Se", "Se", "Se", "Se", "Se", "Se", "Zn", "Zn", "Zn", "Zn", "Zn", "Zn", "Se", "Se", "Se", "Se", "Se", "Se", "Zn", "Zn", "Zn", "Zn", "Zn", "Zn", "Se", "Se", "Se", "Se", "Se", "Se", "Zn", "Zn", "Zn", "Zn", "Zn", "Zn", "Se", "Se", "Se", "Se", "Se", "Se", "Zn", "Zn", "Zn", "Se", "Zn", "Se", "Zn", "Se", "Se", "Er", "Se", "Zn", "Se", "Se", "Er", "Er", "Er", "Sb", "Sb", "Sb", "Er", "Er", "Er", "Sb", "Sb", "Sb", "Er", "Er", "Er", "Sb", "Sb", "Sb", "Er", "Er", "Er", "Sb", "Sb", "Sb", "Er", "Er", "Er"], "cartesian_positions_angstrom": [[-9.569, -4.593, -15.86], [-2.74, -0.614, -15.891], [-8.244, -8.622, -15.797], [-5.414, -9.974, -15.302], [-6.874, -5.99, -15.236], [-7.972, -2.114, -15.179], [-4.366, -7.31, -14.176], [-5.441, -3.44, -14.233], [-10.906, -11.449, -14.246], [-2.831, -4.468, -12.993], [-4.248, -0.427, -13.215], [-10.002, -8.778, -13.117], [-1.244, -0.231, -13.137], [-8.747, -2.601, -12.18], [-8.422, -6.243, -11.934], [-5.989, -7.993, -11.529], [-8.096, -10.036, -11.447], [-6.373, -3.857, -11.372], [-3.874, -9.674, -11.118], [-5.89, -11.295, -11.068], [-4.278, -5.858, -10.893], [-4.082, -2.294, -11.225], [-2.065, -2.128, -9.89], [-9.934, -6.102, -9.852], [-9.969, -10.104, -9.654], [-1.941, -0.045, -8.696], [-1.932, -4.088, -8.49], [-6.069, -8.202, -8.534], [-5.979, -0.204, -8.664], [-9.957, -8.022, -8.426], [-6.129, -3.722, -8.452], [-5.598, -5.948, -8.737], [-8.045, -12.027, -7.241], [-11.91, -12.014, -7.224], [-3.976, -3.926, -7.068], [-3.995, -8.086, -7.066], [-7.993, -8.043, -6.98], [-8.049, -3.959, -6.936], [-8.007, -6.01, -5.65], [-8.03, -1.924, -5.666], [-4.033, -6.001, -5.743], [-3.987, -1.954, -5.7], [-8.004, -10.088, -5.699], [-4.008, -10.07, -5.704], [-6.011, -10.018, -4.25], [-6.011, -6.011, -4.25], [-10.018, -10.018, -4.25], [-2.004, -6.011, -4.25], [-2.004, -2.004, -4.25], [-6.011, -2.004, -4.25], [-6.011, -8.014, -2.834], [-6.011, -4.007, -2.834], [-10.018, -8.014, -2.834], [-2.004, -4.007, -2.834], [-2.004, 0.0, -2.834], [-6.011, 0.0, -2.834], [0.0, 0.0, -1.417], [-4.007, -8.014, -1.417], [-4.007, 0.0, -1.417], [-8.014, -8.014, -1.417], [-8.014, -4.007, -1.417], [-4.007, -4.007, -1.417], [-4.007, -10.018, 0.0], [-4.007, -6.011, 0.0], [-8.014, -10.018, 0.0], [-8.014, -6.011, 0.0], [-8.014, -2.004, 0.0], [-4.007, -2.004, 0.0], [-6.011, -2.004, 1.417], [-10.018, -10.018, 1.417], [-2.004, -2.004, 1.417], [-6.011, -10.018, 1.417], [-6.011, -6.011, 1.417], [-2.004, -6.011, 1.417], [-6.011, 0.0, 2.834], [-10.018, -8.014, 2.834], [-2.004, 0.0, 2.834], [-6.011, -8.014, 2.834], [-6.011, -4.007, 2.834], [-2.004, -4.007, 2.834], [-4.007, -4.007, 4.25], [-4.007, 0.0, 4.25], [-8.014, -4.007, 4.25], [0.0, 0.0, 4.25], [-4.007, -8.014, 4.25], [-8.014, -8.014, 4.25], [-4.056, -2.027, 5.624], [-8.032, -9.999, 5.631], [-7.999, -2.028, 5.692], [-3.97, -10.022, 5.663], [-4.0, -6.006, 5.66], [-7.995, -5.982, 5.718], [-2.045, -1.915, 7.013], [-10.036, -6.219, 7.096], [-5.961, -6.098, 7.134], [-5.988, -2.08, 7.132], [-6.019, -9.946, 7.045], [-9.978, -9.959, 7.131], [-2.344, 0.026, 8.347], [-2.346, -4.041, 8.442], [-5.715, -8.004, 8.535], [-10.048, -8.053, 8.652], [-5.952, -0.058, 8.499], [-5.881, -3.927, 8.78], [-8.126, -4.407, 8.96], [-0.203, 0.381, 9.114], [-7.843, -8.316, 9.416], [-3.764, -10.139, 10.892], [-2.174, -3.985, 10.921], [-7.594, -10.069, 11.198], [-9.67, -11.31, 10.904], [-8.197, -5.538, 11.263], [-9.077, -1.797, 11.39], [-6.63, -3.223, 11.927], [-3.893, -4.437, 12.78], [-5.49, -11.241, 12.016], [-5.281, -0.791, 13.002], [-10.461, -8.48, 13.323], [-2.661, -2.008, 13.744], [-8.185, -9.951, 13.896], [-9.345, -6.07, 13.794], [-6.679, -7.44, 14.662], [-5.404, -11.424, 14.69], [-7.959, -3.472, 14.703], [-6.705, -0.861, 15.566], [-5.314, -4.924, 15.572], [-4.013, -8.827, 15.55], [-4.043, -2.332, 16.558], [-10.706, -6.281, 16.611], [-9.437, -10.356, 16.669], [-2.726, 0.258, 17.462], [-7.995, -7.757, 17.457], [-9.33, -3.733, 17.447], [-6.664, -5.183, 18.422], [-8.052, -1.162, 18.435], [-5.356, -9.198, 18.427], [-5.414, -2.604, 19.353], [-10.766, -10.619, 19.404], [-4.024, -6.638, 19.367], [-9.336, -8.056, 20.236], [-2.671, -4.036, 20.208], [-4.041, -0.042, 20.261], [-8.025, -5.48, 21.168], [-1.386, -1.468, 21.223], [-6.669, -9.485, 21.183]]}, "structure_relaxed_in_r2scan": {"lattice_angstrom": [[-8.015, 0.0, 0.0], [-4.007, -12.022, 0.0], [1.405, 5.676, 37.988]], "species": ["Sb", "Sb", "Sb", "Er", "Er", "Er", "Sb", "Sb", "Sb", "Er", "Er", "Er", "Zn", "Se", "Se", "Er", "Se", "Er", "Se", "Zn", "Se", "Se", "Zn", "Zn", "Zn", "Se", "Se", "Se", "Se", "Se", "Se", "Zn", "Zn", "Zn", "Zn", "Zn", "Zn", "Zn", "Se", "Se", "Se", "Se", "Se", "Se", "Zn", "Zn", "Zn", "Zn", "Zn", "Zn", "Se", "Se", "Se", "Se", "Se", "Se", "Zn", "Zn", "Zn", "Zn", "Zn", "Zn", "Se", "Se", "Se", "Se", "Se", "Se", "Zn", "Zn", "Zn", "Zn", "Zn", "Zn", "Se", "Se", "Se", "Se", "Se", "Se", "Zn", "Zn", "Zn", "Zn", "Zn", "Zn", "Se", "Se", "Se", "Se", "Se", "Se", "Zn", "Zn", "Zn", "Zn", "Zn", "Zn", "Se", "Se", "Se", "Se", "Se", "Se", "Zn", "Zn", "Zn", "Se", "Zn", "Se", "Zn", "Se", "Se", "Er", "Se", "Zn", "Se", "Se", "Er", "Er", "Er", "Sb", "Sb", "Sb", "Er", "Er", "Er", "Sb", "Sb", "Sb", "Er", "Er", "Er", "Sb", "Sb", "Sb", "Er", "Er", "Er", "Sb", "Sb", "Sb", "Er", "Er", "Er"], "cartesian_positions_angstrom": [[-9.553, -4.6, -15.807], [-2.734, -0.618, -15.814], [-8.232, -8.63, -15.724], [-5.426, -9.983, -15.241], [-6.893, -5.99, -15.186], [-7.982, -2.122, -15.146], [-4.384, -7.317, -14.144], [-5.461, -3.44, -14.208], [-10.928, -11.456, -14.204], [-2.861, -4.467, -12.99], [-4.3, -0.439, -13.21], [-10.036, -8.821, -13.124], [-1.265, -0.288, -13.123], [-8.755, -2.63, -12.128], [-8.383, -6.24, -11.89], [-5.988, -7.979, -11.56], [-8.093, -10.048, -11.452], [-6.366, -3.872, -11.399], [-3.899, -9.673, -11.1], [-5.88, -11.28, -11.05], [-4.276, -5.876, -10.875], [-4.084, -2.301, -11.241], [-2.077, -2.13, -9.907], [-9.919, -6.092, -9.882], [-9.961, -10.09, -9.681], [-1.938, -0.046, -8.678], [-1.946, -4.088, -8.482], [-6.066, -8.188, -8.528], [-5.976, -0.185, -8.652], [-9.956, -8.008, -8.423], [-6.127, -3.708, -8.461], [-5.622, -5.936, -8.804], [-8.037, -12.027, -7.251], [-11.912, -12.009, -7.232], [-3.988, -3.93, -7.082], [-4.006, -8.077, -7.082], [-7.983, -8.036, -6.99], [-8.046, -3.953, -6.958], [-8.007, -6.003, -5.646], [-8.027, -1.923, -5.659], [-4.026, -6.002, -5.724], [-3.99, -1.955, -5.693], [-8.003, -10.082, -5.688], [-4.008, -10.06, -5.695], [-6.011, -10.018, -4.25], [-6.011, -6.011, -4.25], [-10.018, -10.018, -4.25], [-2.004, -6.011, -4.25], [-2.004, -2.004, -4.25], [-6.011, -2.004, -4.25], [-6.011, -8.014, -2.834], [-6.011, -4.007, -2.834], [-10.018, -8.014, -2.834], [-2.004, -4.007, -2.834], [-2.004, 0.0, -2.834], [-6.011, 0.0, -2.834], [0.0, 0.0, -1.417], [-4.007, -8.014, -1.417], [-4.007, 0.0, -1.417], [-8.014, -8.014, -1.417], [-8.014, -4.007, -1.417], [-4.007, -4.007, -1.417], [-4.007, -10.018, 0.0], [-4.007, -6.011, 0.0], [-8.014, -10.018, 0.0], [-8.014, -6.011, 0.0], [-8.014, -2.004, 0.0], [-4.007, -2.004, 0.0], [-6.011, -2.004, 1.417], [-10.018, -10.018, 1.417], [-2.004, -2.004, 1.417], [-6.011, -10.018, 1.417], [-6.011, -6.011, 1.417], [-2.004, -6.011, 1.417], [-6.011, 0.0, 2.834], [-10.018, -8.014, 2.834], [-2.004, 0.0, 2.834], [-6.011, -8.014, 2.834], [-6.011, -4.007, 2.834], [-2.004, -4.007, 2.834], [-4.007, -4.007, 4.25], [-4.007, 0.0, 4.25], [-8.014, -4.007, 4.25], [0.0, 0.0, 4.25], [-4.007, -8.014, 4.25], [-8.014, -8.014, 4.25], [-4.055, -2.027, 5.618], [-8.031, -10.0, 5.625], [-8.006, -2.026, 5.681], [-3.971, -10.02, 5.656], [-4.003, -6.008, 5.655], [-7.999, -5.99, 5.699], [-2.043, -1.923, 7.025], [-10.035, -6.204, 7.104], [-5.973, -6.081, 7.147], [-5.998, -2.08, 7.137], [-6.018, -9.952, 7.058], [-9.979, -9.969, 7.146], [-2.342, 0.018, 8.35], [-2.331, -4.039, 8.46], [-5.714, -8.002, 8.531], [-10.05, -8.049, 8.642], [-5.939, -0.061, 8.507], [-5.873, -3.951, 8.734], [-8.111, -4.402, 9.016], [-0.197, 0.374, 9.132], [-7.844, -8.331, 9.428], [-3.777, -10.125, 10.909], [-2.178, -3.992, 10.97], [-7.595, -10.08, 11.208], [-9.69, -11.294, 10.965], [-8.19, -5.526, 11.302], [-9.074, -1.805, 11.408], [-6.672, -3.218, 12.024], [-3.899, -4.414, 12.809], [-5.496, -11.231, 12.051], [-5.278, -0.814, 13.011], [-10.415, -8.453, 13.355], [-2.653, -2.009, 13.754], [-8.146, -9.915, 13.908], [-9.299, -6.068, 13.843], [-6.648, -7.434, 14.682], [-5.38, -11.428, 14.704], [-7.947, -3.462, 14.744], [-6.666, -0.855, 15.572], [-5.296, -4.924, 15.597], [-3.978, -8.827, 15.552], [-4.024, -2.325, 16.538], [-10.699, -6.276, 16.593], [-9.41, -10.353, 16.642], [-2.722, 0.261, 17.452], [-7.989, -7.753, 17.446], [-9.338, -3.737, 17.441], [-6.671, -5.182, 18.395], [-8.059, -1.173, 18.392], [-5.357, -9.196, 18.389], [-5.407, -2.602, 19.287], [-10.776, -10.632, 19.324], [-4.023, -6.639, 19.297], [-9.364, -8.07, 20.163], [-2.705, -4.036, 20.154], [-4.075, -0.04, 20.201], [-8.08, -5.481, 21.072], [-1.431, -1.464, 21.128], [-6.709, -9.495, 21.088]]}}], "notes_on_the_results": {"notes": ["in cells 1 and 2 the two interfaces together are rich in the semiconductor's anions, as the search could choose among a face's endings and add atoms; a real contact with fewer to draw on could have another barrier", "at electron barriers under 0.22 eV the Fermi level is inside r²SCAN's own conduction band, whose electrons may hold the barrier up", "in all of its cells the two crystals have mixed, so the interface isn't abrupt: the barrier there is that of the mixed layer found, and not of the contact's own crystal and face, and the interface energy includes the heat of that reaction, as far as this thin cell and short search let it go", "the search could add or remove atoms at the chemical potentials given, as if from a reservoir, and the interface energy includes what that gained; had the two crystals been their only source, with pure elements left over, the same cells would give 1.12 J/m², or less if those elements reacted in turn", "the calculated gap is 0.2 to 0.4 eV narrower than the measured one"]}, "run_times": ["structure search with the learned potential PET-MAD, 2 runs (121 to 145 atoms): 508 to 659 s each on 16 vCPUs (AMD EPYC).", "r²SCAN relaxation in our DFT code, 2 runs (121 to 145 atoms): 124 to 266 s each on 16 vCPUs (AMD EPYC).", "r²SCAN single point in our DFT code (121 atoms): 406 s on 60 vCPUs (AMD EPYC).", "r²SCAN single point in our DFT code (145 atoms): 139 s on 60 vCPUs (AMD EPYC)."]}